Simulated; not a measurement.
{"formula": "CaGaN", "space_group": "P4/nmm", "property": "surface energy and work function", "of": {"face": "(1 1 0)", "termination": "CaGaN, with CaGaN at 2.52 Å beneath it as cut"}, "method": {"name": "r²SCAN on a slab", "program": "dft", "known_error": "In our r²SCAN tests, work functions were 0.2 eV too low on average and up to 0.7 (37 faces of 16 crystals), and five elements' mean surface energies within 21% of measurement; compounds' are untested."}, "notes": ["The surface stress is rough: in our test on one face of a metal, it went from 0.8 to 1.9 N/m with the mesh and the thickness.", "The cut breaks 10.6 Ca–Ga (3.23 Å) and 10.6 Ca–N (2.52 Å) bonds per nm², for the two new faces together.", "The slab is bare and stoichiometric. A learned potential (PET-OMat) chose its cut and starting positions, from which r²SCAN relaxed it. A reconstruction may have been missed, and no other thickness was tried."], "values": {"surface_energy_J_per_m2": 0.63, "work_function_eV": 3.35, "tensile_surface_stress_averaged_over_directions_N_per_m": 1.4, "outer_atoms_move_out_from_slab_middle_A": {"Ca": -0.04, "Ga": 0.04, "N": -0.07}}, "structure": {"origin_choice": 2, "cell": {"a": 3.562, "c": 7.503}, "sites": [["Ca", "2c", 0.25, 0.25, 0.1488], ["Ga", "2c", 0.25, 0.25, 0.5822], ["N", "2c", 0.25, 0.25, 0.8276]], "relaxed_in": "r²SCAN", "starting_structure": "a measured one from the Crystallography Open Database", "slab": {"atoms": 30, "thickness_A": 12.6, "surface_cell": {"a": 5.04, "b": 7.5, "gamma": 90.0}}}, "ground_state": {"method": "r²SCAN", "program": "dft", "energy_above_hull_meV_per_atom": 0, "magnetic_order": "none"}, "run_times": {"this_property": ["The learned potential PET-OMat, first guess at the structure, which DFT may not use (6 atoms): 13 s on 4 vCPUs (AMD EPYC).", "The learned potential PET-OMat, screening and relaxations of candidate slabs, 3 runs (at most 112 atoms): from 22 s (1 face) to 2.7 min (14 faces) on 16 vCPUs, summing to 3.7 min.", "r²SCAN relaxation in a fixed cell, 4 runs (cell with vacuum): from 7 s (12 atoms, 121 k-points, 4 steps) to 83 s (48 atoms, 30 k-points, 4 steps) on 16 vCPUs (AMD EPYC), summing to 2.3 min.", "r²SCAN single point, 4 runs: from 14 s (12 atoms, 1,216 k-points) to 1.7 min (48 atoms, 64 k-points, cell with vacuum) on 16 vCPUs (AMD EPYC), summing to 2.9 min.", "r²SCAN single point, 4 runs: from 20 s (12 atoms, 256 k-points, cell with vacuum) to 46 s (6 atoms, 2,288 k-points) on 4 vCPUs (AMD EPYC), summing to 2.1 min.", "Together these used 2.5 vCPU-hours.", "These runs were for 4 cuts of its faces together."]}}